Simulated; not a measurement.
{"formula": "C12H14N4", "space_group": "P-1", "property": "refractive index and optical absorption", "method": {"name": "r²SCAN+rVV10 by independent particles, moved to HSE06's gap, without excitons, local fields, phonons or spin–orbit coupling", "program": "dft", "known_error": "In our tests on three crystals of molecules or rare-gas atoms the refractive index was 6 to 9% too high, partly because their relaxed cells are denser than the measured ones."}, "notes": ["Local fields, which are strong in a molecule or a molecular ion, would lower the index most along its bonds, and can halve the birefringence.", "The onsets rest on HSE06's gap, which is too narrow in such crystals, and leave out excitons, which lower a real edge and so take back much of that error, or reverse it. In our two tests, that gap lay 0.3 and 0.4 eV above the measured edge of absorption.", "Coordinates of k are in the reciprocal axes of the conventional cell.", "The remaining notes are on the crystal's structure and ground state.", "In a crystal of molecules, the gap in r²SCAN+rVV10 was typically 35 to 45% narrower than by G₀W₀ in our tests."], "structure": {"cell": {"a": 4.797, "b": 5.087, "c": 10.033, "alpha": 105.15, "beta": 93.02, "gamma": 93.26}, "sites": [["C", "2i", 0.0292, 0.3601, 0.1009], ["C", "2i", 0.1778, 0.7276, 0.0054], ["C", "2i", 0.2093, 0.5899, 0.108], ["C", "2i", 0.2409, 0.0542, 0.6313], ["C", "2i", 0.259, 0.34, 0.6035], ["C", "2i", 0.4281, 0.6873, 0.2211], ["H", "2i", 0.0485, 0.249, 0.1791], ["H", "2i", 0.0314, -0.0034, 0.6575], ["H", "2i", 0.0696, 0.4466, 0.6299], ["H", "2i", 0.2908, 0.8945, 0.5407], ["H", "2i", 0.2947, 0.3329, 0.496], ["H", "2i", 0.3172, 0.9041, 0.0089], ["H", "2i", 0.4929, 0.3144, 0.2647], ["N", "2i", 0.4457, 0.07, 0.748], ["N", "2i", 0.5003, 0.5228, 0.3036]], "relaxed_in": "r²SCAN+rVV10", "starting_structure": "a measured one from the Crystallography Open Database"}, "values": {"refractive_index_at_long_wavelengths": 1.85, "electronic_permittivity": 3.44, "refractive_index_at_589_nm": 1.92, "refractive_index_at_589_nm_by_polarisation": {"at 42° from a": 1.6, "at 37° from b": 1.97, "at 49° from a": 2.15}, "birefringence_at_long_wavelengths": 0.464, "birefringence_at_589_nm": 0.553, "abbe_number": 16, "onset_of_direct_absorption_at_1_per_μm_eV": 3.36, "onset_above_band_gap_eV": 0.16, "onset_of_direct_absorption_at_10_per_μm_eV": 3.68, "direct_absorption_at_589_nm_per_μm": 0, "efficiency_of_an_ideal_solar_cell_0.5_μm_thick_by_direct_absorption_percent": 1.8}, "ground_state": {"method": "r²SCAN+rVV10", "program": "dft", "energy_above_hull_meV_per_atom": 167, "magnetic_order": "none"}, "notes_on_the_results": {"notes": ["Every transition is moved up by 0.87 eV, which makes the least direct gap 3.34 eV, as in HSE06. The band gap in HSE06 is 3.20 eV, and without phonons nothing is absorbed between the two.", "The transition across r²SCAN+rVV10's least direct gap, at the zone-boundary point k = (0.5, −0.5, 0.5), is weak: its Kane energy 2|p|²/m is 0.27 eV, as a mean over polarisations. The first transition at that point whose mean Kane energy is 1 eV or more lies 1.26 eV higher.", "Some polarisation reaches 1 per μm at 3.34 eV, and at 4.61 eV all of them do, a spread of 1.27 eV. The first polarisation lies at 49° from a and the last at 52° from c, 79° apart. In between, the strongest absorption falls back to 0.04 per μm, at 4.45 eV.", "Up to 10 eV, the mean ε₂, smoothed by 0.1 eV, has 5 peaks, of which the lowest in energy and the most prominent are 1.4 at 3.8 eV, 5.7 at 5.0 eV, 3.0 at 6.2 eV and 1.0 at 7.6 eV."]}, "run_times": {"this_property": ["HSE06 single point with band energies (30 atoms, 50 k-points, bands at 6 k-points): 20 s on 16 vCPUs (AMD EPYC).", "r²SCAN+rVV10 single point with independent-particle optics (30 atoms, 72 k-points, 36-point k-mesh for the optics, 105 bands, k·p interpolation between the k-points): 14 s on 16 vCPUs (AMD EPYC).", "r²SCAN+rVV10 single point with independent-particle optics (30 atoms, 72 k-points, 1 k-point for the optics, 38 empty bands): 12 s on 16 vCPUs (AMD EPYC).", "Together these used 12 vCPU-minutes."]}}